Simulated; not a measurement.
{"formula": "BaZnO2", "space_group": "P3_121", "property": "a calculation that gave no result", "of": {"calculation": "a search for hops corrected by DFT", "settings": {"ion": "O", "by": "interstitial", "directions": 1}}, "method": {"name": "a search for hops corrected by DFT, for the crystal as relaxed in r²SCAN", "program": "UPET 0.3.1, and the DFT code"}, "notes": ["The remaining notes are on the crystal's structure and ground state.", "The gap in r²SCAN is typically 20 to 30% too narrow, by our tests."], "structure": {"cell": {"a": 5.881, "c": 6.729}, "sites": [["Ba", "3a", 0.346, 0, "1/3"], ["Zn", "3b", 0.4162, 0, "5/6"], ["O", "6c", 0.1272, 0.7036, 0.9593]], "relaxed_in": "r²SCAN", "starting_structure": "a measured one from the Crystallography Open Database"}, "ground_state": {"method": "r²SCAN", "program": "dft", "energy_above_hull_meV_per_atom": 0, "magnetic_order": "none"}, "notes_on_the_results": {"notes": ["No barrier is given for interstitial O, since DFT didn't settle the interstitial in 10 steps from the learned potential's structure. The search ran in the learned potential PET-OMat, in a supercell of 72 atoms that repeats every 10.2 Å, with the crystal's lattice held. The interstitial is made by adding O²⁻, against a uniform background charge. As the potential relaxes it in this supercell, without DFT, the interstitial can rest in several forms. Form A is at (0.17, 0.17, 0.00), with 2 Zn at 2.22 to 2.34 Å and 4 Ba at 2.69 to 2.85 Å. Form B, which is 0.23 eV higher, is at (0.19, 0.29, 0.22), with 1 Zn at 1.98 Å and 1 O at 1.52 Å. Form C, which is 0.32 eV higher, is at (0.05, 0.16, 0.31), with 1 Zn at 2.09 Å and 1 O at 1.54 Å. In r²SCAN, form A is the lowest, and form C is 0.01 eV higher and form B is 0.15 eV higher. As DFT relaxed form B, an atom moved 1.6 Å, so its energy may be another form's. As DFT relaxed form C, an atom moved 1.0 Å, so its energy may be another form's. Energies are counted from the interstitial's lowest form, and the potential's values, in the same supercell, are in brackets. Those, and the lengths of the hops, come from structures that the potential relaxed and DFT didn't. The interstitial's hop calculated in r²SCAN is one from form C to form C, of 2.66 Å, with its saddle at 0.33 eV (0.34). DFT's steps broke off before they had settled the form that is 0.15 eV higher and the saddle at 0.33 eV, so each of those energies is only the last step's, and is no result. The potential's own energies, on structures that it relaxed and DFT didn't, give 0.34 eV in this supercell. Taken as they stand, DFT's give a path along c at 0.33 eV. That figure comes from a run that broke down, so it is no result. DFT starts each form from the potential's structure, and can relax it into another, so two forms with one energy in DFT may have become the same. Within one search, any second potential only recalculates the energies, with no atom moved, and its figures aren't given here."]}, "run_times": {"this_calculation": ["The learned potential PET-MAD, relaxations and nudged elastic bands for an interstitial's hops (73 atoms, at least 11 paths, minima and saddles relaxed again with 217 atoms): 43 min on 16 vCPUs (Intel Xeon).", "The learned potential PET-OMat, relaxations and nudged elastic bands for an interstitial's hops (73 atoms, at least 21 paths, minima and saddles relaxed again with 217 atoms): 77 min on 16 vCPUs (AMD EPYC).", "The learned potential PET-OMat, finite-difference Hessian to precondition DFT's steps, 4 runs (73 atoms): 44 to 50 s each on 4 vCPUs (AMD EPYC), summing to 3.2 min.", "r²SCAN single point, 40 runs (73 atoms, 1 k-point, charged cell): 27 to 41 s each on 4 vCPUs (AMD EPYC), summing to 23 min.", "Together these used 34 vCPU-hours."]}}